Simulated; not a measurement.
{"material": "amorphous B₀.₇Ca₀.₃O₁.₃₅ on 4H-SiC", "family": "amorphous insulators on GaN and silicon carbide", "design": {"channel": "4H-SiC", "host": "B", "guest": "Ca", "share": 0.3, "nitrogen": 0}, "what": "one periodic stack of amorphous B₀.₇Ca₀.₃O₁.₃₅ and 4H-SiC(0001), with two interfaces", "formula": "Ca15B34C120H24O78Si120", "method": "Quenched from the melt with the learned potential PET-MAD, and partly relaxed in r²SCAN with the channel's inner planes held. The barriers use this stack's line-up, HSE06 edges for the channel, and dielectric-dependent PBE0 edges for the vibrating glass. The channel is two mirrored halves, whose backs are capped with hydrogen and face each other across a gap.", "check_against_measurements": {"summary": "Barriers for holes were compared with 18 photoemission values from three groups, mostly of simple oxides on GaN. A change of insulator within one group's values was 0.63 eV off, against 1.03 eV for predicting no change, but among the metal oxides alone it was hardly better than predicting no change. Barriers for electrons failed the same check (1.6 eV off, no better than no change), and oxynitrides, the interface's own dipole and the other properties are unchecked.", "properties": {"barrier for holes": {"bar": "missed, with an error in a change of 0.63 eV, where 0.5 was allowed and predicting no change gives 1.03", "least_change_taken_as_resolved": "0.65 eV"}}, "failed": {"barrier for electrons": "an error in a change of 1.63 eV, against a bar of 0.50 and 1.60 for predicting no change"}}, "known_limit": "Against 12 measured cases on GaN and SiC, ten of this method's conduction edges were within about 0.8 eV, as often high as low. MgO's was about 3 eV too low, and that of an oxide of Al and Ti 1.5 eV too high. So a change in the barrier for electrons between insulators was no better than predicting none.", "caveats": ["By our own rule, a cell is partly crystallised if its cations' strongest Bragg peak is over half a perfect crystal's. Glassy ones have 0.15 to 0.4 of it, and some lie between.", "The hybrid's gaps of these glasses can miss those of real films by about 2 eV either way. Silica's is 9.9 eV against a measured 8.9 (Afanas'ev and Stesmans, 2000), and MgO's barriers on GaN are 2.3 eV for holes and 0.1 for electrons, against a measured 1.2 and 2.8 (Supardan and colleagues, 2019)."], "quench_ps": 13.8, "partly_crystallised": false, "strongest_bragg_peak_of_the_cations": 0.124, "barriers_ev": {"electrons": 1.896, "holes": 3.255}, "r2scan_gap_at_one_k_point_ev": 1.863, "largest_force_left_ev_angstrom": 0.11, "structure_from_learned_potential": {"lattice_angstrom": [[9.228, 5.328, 0.0], [-9.228, 5.328, 0.0], [0.0, 0.0, 47.737]], "sites_fractional": [["Si", 0.9984, 0.5022, 0.575], ["Si", 0.1677, 0.8366, 0.5749], ["Si", 0.0023, 0.0054, 0.5749], ["Si", 0.1674, 0.3345, 0.5707], ["Si", 0.3366, 0.6712, 0.5739], ["Si", 0.3328, 0.1726, 0.5737], ["Si", 0.4924, 0.4939, 0.5738], ["Si", 0.6586, 0.8287, 0.5742], ["Si", 0.5073, 0.0051, 0.5764], ["Si", 0.6651, 0.3359, 0.5765], ["Si", 0.8354, 0.6691, 0.5763], ["Si", 0.8423, 0.1704, 0.5746], ["C", 0.1672, 0.6685, 0.562], ["C", 0.3369, 0.0045, 0.5627], ["C", 0.1661, 0.167, 0.5592], ["C", 0.3327, 0.503, 0.5602], ["C", 0.4994, 0.8368, 0.5603], ["C", 0.4997, 0.3338, 0.5603], ["C", 0.6632, 0.6637, 0.5623], ["C", 0.8308, 0.9973, 0.5619], ["C", 0.6731, 0.1712, 0.5626], ["C", 0.8331, 0.5017, 0.5618], ["C", 0.0013, 0.8375, 0.562], ["C", 0.0018, 0.3377, 0.5605], ["Si", 0.1665, 0.667, 0.5218], ["Si", 0.3342, 0.001, 0.5222], ["Si", 0.1666, 0.166, 0.5206], ["Si", 0.3336, 0.5008, 0.5209], ["Si", 0.5, 0.8344, 0.5213], ["Si", 0.5004, 0.3335, 0.5213], ["Si", 0.6661, 0.6657, 0.5221], ["Si", 0.8323, 0.9991, 0.5218], ["Si", 0.668, 0.1676, 0.5223], ["Si", 0.8329, 0.5, 0.5221], ["Si", 0.0002, 0.8342, 0.522], ["Si", 0.9995, 0.3342, 0.5211], ["C", 0.1667, 0.5, 0.5083], ["C", 0.3333, 0.8333, 0.5083], ["C", 0.1667, 1.0, 0.5083], ["C", 0.3333, 0.3333, 0.5083], ["C", 0.5, 0.6667, 0.5083], ["C", 0.5, 0.1667, 0.5083], ["C", 0.6667, 0.5, 0.5083], ["C", 0.8333, 0.8333, 0.5083], ["C", 0.6667, 1.0, 0.5083], ["C", 0.8333, 0.3333, 0.5083], ["C", 0.0, 0.6667, 0.5083], ["C", 0.0, 0.1667, 0.5083], ["Si", 0.1667, 0.5, 0.4686], ["Si", 0.3333, 0.8333, 0.4686], ["Si", 0.1667, 1.0, 0.4686], ["Si", 0.3333, 0.3333, 0.4686], ["Si", 0.5, 0.6667, 0.4686], ["Si", 0.5, 0.1667, 0.4686], ["Si", 0.6667, 0.5, 0.4686], ["Si", 0.8333, 0.8333, 0.4686], ["Si", 0.6667, 1.0, 0.4686], ["Si", 0.8333, 0.3333, 0.4686], ["Si", 0.0, 0.6667, 0.4686], ["Si", 0.0, 0.1667, 0.4686], ["C", 0.1667, 0.6667, 0.4554], ["C", 0.3333, 0.0, 0.4554], ["C", 0.1667, 0.1667, 0.4554], ["C", 0.3333, 0.5, 0.4554], ["C", 0.5, 0.8333, 0.4554], ["C", 0.5, 0.3333, 0.4554], ["C", 0.6667, 0.6667, 0.4554], ["C", 0.8333, 0.0, 0.4554], ["C", 0.6667, 0.1667, 0.4554], ["C", 0.8333, 0.5, 0.4554], ["C", 0.0, 0.8333, 0.4554], ["C", 0.0, 0.3333, 0.4554], ["Si", 0.1667, 0.6667, 0.4158], ["Si", 0.3333, 0.0, 0.4158], ["Si", 0.1667, 0.1667, 0.4158], ["Si", 0.3333, 0.5, 0.4158], ["Si", 0.5, 0.8333, 0.4158], ["Si", 0.5, 0.3333, 0.4158], ["Si", 0.6667, 0.6667, 0.4158], ["Si", 0.8333, 0.0, 0.4158], ["Si", 0.6667, 0.1667, 0.4158], ["Si", 0.8333, 0.5, 0.4158], ["Si", 0.0, 0.8333, 0.4158], ["Si", 0.0, 0.3333, 0.4158], ["C", 1.0, 0.5, 0.4028], ["C", 0.1667, 0.8333, 0.4028], ["C", 0.0, 0.0, 0.4028], ["C", 0.1667, 0.3333, 0.4028], ["C", 0.3333, 0.6667, 0.4028], ["C", 0.3333, 0.1667, 0.4028], ["C", 0.5, 0.5, 0.4028], ["C", 0.6667, 0.8333, 0.4028], ["C", 0.5, 1.0, 0.4028], ["C", 0.6667, 0.3333, 0.4028], ["C", 0.8333, 0.6667, 0.4028], ["C", 0.8333, 0.1667, 0.4028], ["Si", 1.0, 0.5, 0.3631], ["Si", 0.1667, 0.8333, 0.3631], ["Si", 0.0, 0.0, 0.3631], ["Si", 0.1667, 0.3333, 0.3631], ["Si", 0.3333, 0.6667, 0.3631], ["Si", 0.3333, 0.1667, 0.3631], ["Si", 0.5, 0.5, 0.3631], ["Si", 0.6667, 0.8333, 0.3631], ["Si", 0.5, 1.0, 0.3631], ["Si", 0.6667, 0.3333, 0.3631], ["Si", 0.8333, 0.6667, 0.3631], ["Si", 0.8333, 0.1667, 0.3631], ["C", 0.1667, 0.6667, 0.3499], ["C", 0.3333, 0.0, 0.3499], ["C", 0.1667, 0.1667, 0.3499], ["C", 0.3333, 0.5, 0.3499], ["C", 0.5, 0.8333, 0.3499], ["C", 0.5, 0.3333, 0.3499], ["C", 0.6667, 0.6667, 0.3499], ["C", 0.8333, 0.0, 0.3499], ["C", 0.6667, 0.1667, 0.3499], ["C", 0.8333, 0.5, 0.3499], ["C", 0.0, 0.8333, 0.3499], ["C", 0.0, 0.3333, 0.3499], ["H", 0.1667, 0.6667, 0.3275], ["H", 0.3333, 0.0, 0.3275], ["H", 0.1667, 0.1667, 0.3275], ["H", 0.3333, 0.5, 0.3275], ["H", 0.5, 0.8333, 0.3275], ["H", 0.5, 0.3333, 0.3275], ["H", 0.6667, 0.6667, 0.3275], ["H", 0.8333, 0.0, 0.3275], ["H", 0.6667, 0.1667, 0.3275], ["H", 0.8333, 0.5, 0.3275], ["H", 0.0, 0.8333, 0.3275], ["H", 0.0, 0.3333, 0.3275], ["Si", 0.9982, 0.4949, 0.9997], ["Si", 0.1632, 0.8404, 0.0009], ["Si", 0.0007, 0.9987, 0.0004], ["Si", 0.1588, 0.3332, 0.0001], ["Si", 0.3323, 0.6689, 0.9993], ["Si", 0.3356, 0.1769, 0.9995], ["Si", 0.5036, 0.5073, 0.0012], ["Si", 0.6655, 0.827, 0.0007], ["Si", 0.5013, 0.0023, 0.0011], ["Si", 0.6658, 0.3353, 0.0009], ["Si", 0.8364, 0.6675, 0.9991], ["Si", 0.8216, 0.1601, 0.0003], ["C", 0.1644, 0.669, 0.0116], ["C", 0.3346, 0.0059, 0.0124], ["C", 0.1659, 0.1692, 0.0127], ["C", 0.3302, 0.5005, 0.0125], ["C", 0.4998, 0.8334, 0.013], ["C", 0.5003, 0.3383, 0.0134], ["C", 0.6698, 0.6671, 0.0146], ["C", 0.8319, 0.998, 0.0122], ["C", 0.6634, 0.1678, 0.0145], ["C", 0.8349, 0.4998, 0.0129], ["C", 0.9984, 0.8347, 0.0145], ["C", 0.9923, 0.3282, 0.0137], ["Si", 0.166, 0.667, 0.0522], ["Si", 0.3337, 0.0015, 0.0526], ["Si", 0.1667, 0.1672, 0.0526], ["Si", 0.3327, 0.5001, 0.0525], ["Si", 0.4998, 0.8329, 0.0527], ["Si", 0.5, 0.3341, 0.0529], ["Si", 0.6677, 0.6668, 0.0532], ["Si", 0.8333, 0.9995, 0.0525], ["Si", 0.6665, 0.1672, 0.0533], ["Si", 0.8339, 0.5001, 0.0525], ["Si", 0.9993, 0.8333, 0.0532], ["Si", 0.9981, 0.3321, 0.0529], ["C", 0.1667, 0.5, 0.0658], ["C", 0.3333, 0.8333, 0.0658], ["C", 0.1667, 1.0, 0.0658], ["C", 0.3333, 0.3333, 0.0658], ["C", 0.5, 0.6667, 0.0658], ["C", 0.5, 0.1667, 0.0658], ["C", 0.6667, 0.5, 0.0658], ["C", 0.8333, 0.8333, 0.0658], ["C", 0.6667, 1.0, 0.0658], ["C", 0.8333, 0.3333, 0.0658], ["C", 0.0, 0.6667, 0.0658], ["C", 0.0, 0.1667, 0.0658], ["Si", 0.1667, 0.5, 0.1055], ["Si", 0.3333, 0.8333, 0.1055], ["Si", 0.1667, 1.0, 0.1055], ["Si", 0.3333, 0.3333, 0.1055], ["Si", 0.5, 0.6667, 0.1055], ["Si", 0.5, 0.1667, 0.1055], ["Si", 0.6667, 0.5, 0.1055], ["Si", 0.8333, 0.8333, 0.1055], ["Si", 0.6667, 1.0, 0.1055], ["Si", 0.8333, 0.3333, 0.1055], ["Si", 0.0, 0.6667, 0.1055], ["Si", 0.0, 0.1667, 0.1055], ["C", 0.1667, 0.6667, 0.1187], ["C", 0.3333, 0.0, 0.1187], ["C", 0.1667, 0.1667, 0.1187], ["C", 0.3333, 0.5, 0.1187], ["C", 0.5, 0.8333, 0.1187], ["C", 0.5, 0.3333, 0.1187], ["C", 0.6667, 0.6667, 0.1187], ["C", 0.8333, 0.0, 0.1187], ["C", 0.6667, 0.1667, 0.1187], ["C", 0.8333, 0.5, 0.1187], ["C", 0.0, 0.8333, 0.1187], ["C", 0.0, 0.3333, 0.1187], ["Si", 0.1667, 0.6667, 0.1582], ["Si", 0.3333, 0.0, 0.1582], ["Si", 0.1667, 0.1667, 0.1582], ["Si", 0.3333, 0.5, 0.1582], ["Si", 0.5, 0.8333, 0.1582], ["Si", 0.5, 0.3333, 0.1582], ["Si", 0.6667, 0.6667, 0.1582], ["Si", 0.8333, 0.0, 0.1582], ["Si", 0.6667, 0.1667, 0.1582], ["Si", 0.8333, 0.5, 0.1582], ["Si", 0.0, 0.8333, 0.1582], ["Si", 0.0, 0.3333, 0.1582], ["C", 1.0, 0.5, 0.1713], ["C", 0.1667, 0.8333, 0.1713], ["C", 0.0, 0.0, 0.1713], ["C", 0.1667, 0.3333, 0.1713], ["C", 0.3333, 0.6667, 0.1713], ["C", 0.3333, 0.1667, 0.1713], ["C", 0.5, 0.5, 0.1713], ["C", 0.6667, 0.8333, 0.1713], ["C", 0.5, 1.0, 0.1713], ["C", 0.6667, 0.3333, 0.1713], ["C", 0.8333, 0.6667, 0.1713], ["C", 0.8333, 0.1667, 0.1713], ["Si", 1.0, 0.5, 0.211], ["Si", 0.1667, 0.8333, 0.211], ["Si", 0.0, 0.0, 0.211], ["Si", 0.1667, 0.3333, 0.211], ["Si", 0.3333, 0.6667, 0.211], ["Si", 0.3333, 0.1667, 0.211], ["Si", 0.5, 0.5, 0.211], ["Si", 0.6667, 0.8333, 0.211], ["Si", 0.5, 1.0, 0.211], ["Si", 0.6667, 0.3333, 0.211], ["Si", 0.8333, 0.6667, 0.211], ["Si", 0.8333, 0.1667, 0.211], ["C", 0.1667, 0.6667, 0.2242], ["C", 0.3333, 0.0, 0.2242], ["C", 0.1667, 0.1667, 0.2242], ["C", 0.3333, 0.5, 0.2242], ["C", 0.5, 0.8333, 0.2242], ["C", 0.5, 0.3333, 0.2242], ["C", 0.6667, 0.6667, 0.2242], ["C", 0.8333, 0.0, 0.2242], ["C", 0.6667, 0.1667, 0.2242], ["C", 0.8333, 0.5, 0.2242], ["C", 0.0, 0.8333, 0.2242], ["C", 0.0, 0.3333, 0.2242], ["H", 0.1667, 0.6667, 0.2466], ["H", 0.3333, 0.0, 0.2466], ["H", 0.1667, 0.1667, 0.2466], ["H", 0.3333, 0.5, 0.2466], ["H", 0.5, 0.8333, 0.2466], ["H", 0.5, 0.3333, 0.2466], ["H", 0.6667, 0.6667, 0.2466], ["H", 0.8333, 0.0, 0.2466], ["H", 0.6667, 0.1667, 0.2466], ["H", 0.8333, 0.5, 0.2466], ["H", 0.0, 0.8333, 0.2466], ["H", 0.0, 0.3333, 0.2466], ["B", 0.8987, 0.4137, 0.7208], ["O", 0.9402, 0.5414, 0.736], ["Ca", 0.9741, 0.6348, 0.9316], ["O", 0.665, 0.6705, 0.6828], ["Ca", 0.2726, 0.6777, 0.6747], ["O", 0.714, 0.1935, 0.6673], ["O", 0.9532, 0.4417, 0.8606], ["O", 0.0194, 0.9968, 0.9659], ["O", 0.592, 0.6597, 0.9246], ["O", 0.5071, 0.2888, 0.9276], ["O", 0.9992, 0.3267, 0.9256], ["O", 0.0156, 0.0439, 0.6089], ["B", 0.6486, 0.3531, 0.9392], ["O", 0.2326, 0.7369, 0.9281], ["O", 0.3006, 0.333, 0.6469], ["B", 0.0426, 0.3744, 0.9512], ["B", 0.4823, 0.3435, 0.6903], ["B", 0.5573, 0.8262, 0.7113], ["O", 0.8651, 0.4494, 0.6528], ["B", 0.5958, 0.6664, 0.9533], ["O", 0.358, 0.6818, 0.6084], ["O", 0.4274, 0.2268, 0.7085], ["O", 0.7954, 0.7007, 0.8011], ["O", 0.732, 0.8186, 0.7661], ["O", 0.7058, 0.1149, 0.7698], ["B", 0.652, 0.0814, 0.9513], ["O", 0.8909, 0.1796, 0.6084], ["B", 0.3031, 0.6731, 0.9374], ["O", 0.1779, 0.6246, 0.7182], ["O", 0.655, 0.3255, 0.9674], ["O", 0.5992, 0.751, 0.8085], ["O", 0.5169, 0.901, 0.7271], ["B", 0.2786, 0.6233, 0.8097], ["B", 0.789, 0.338, 0.672], ["O", 0.3449, 0.6008, 0.9187], ["O", 0.763, 0.4254, 0.9234], ["B", 0.4747, 0.4713, 0.754], ["O", 0.9356, 0.3148, 0.7273], ["O", 0.0082, 0.4734, 0.9652], ["O", 0.4714, 0.6764, 0.7071], ["B", 0.2793, 0.1476, 0.7144], ["O", 0.6245, 0.8117, 0.6087], ["O", 0.9125, 0.2377, 0.8041], ["O", 0.3274, 0.2003, 0.6082], ["B", 0.7455, 0.9844, 0.8694], ["O", 0.1915, 0.2897, 0.8788], ["O", 0.0432, 0.2041, 0.6477], ["B", 0.118, 0.8943, 0.7271], ["O", 0.1834, 0.1825, 0.7044], ["O", 0.3389, 0.6694, 0.9654], ["O", 0.0825, 0.6702, 0.6471], ["B", 0.3031, 0.3562, 0.8957], ["O", 0.1296, 0.3323, 0.9662], ["B", 0.4179, 0.1691, 0.8648], ["O", 0.2915, 0.2951, 0.9231], ["O", 0.1432, 0.9807, 0.9259], ["B", 0.9783, 0.5381, 0.6353], ["O", 0.9966, 0.4973, 0.6094], ["B", 0.1632, 0.8158, 0.6367], ["Ca", 0.5352, 0.8617, 0.773], ["B", 0.6047, 0.3962, 0.8474], ["O", 0.9211, 0.7011, 0.8898], ["O", 0.4592, 0.2901, 0.8515], ["O", 0.2439, 0.0242, 0.7299], ["O", 0.2611, 0.5316, 0.8288], ["B", 0.8579, 0.4682, 0.8489], ["Ca", 0.8371, 0.699, 0.7444], ["B", 0.5305, 0.5986, 0.6954], ["O", 0.655, 0.7984, 0.9665], ["O", 0.7082, 0.371, 0.8571], ["O", 0.4507, 0.4628, 0.608], ["O", 0.6455, 0.3348, 0.6098], ["B", 0.7346, 0.8233, 0.6794], ["O", 0.7943, 0.3836, 0.7002], ["B", 0.3818, 0.268, 0.9394], ["Ca", 0.1813, 0.3921, 0.7196], ["Ca", 0.0509, 0.316, 0.8439], ["O", 0.3364, 0.2009, 0.9652], ["O", 0.4536, 0.4546, 0.6984], ["O", 0.4338, 0.4882, 0.8903], ["Ca", 0.6684, 0.5291, 0.6372], ["O", 0.0012, 0.8659, 0.7117], ["Ca", 0.7195, 0.0175, 0.6406], ["B", 0.0243, 0.1781, 0.6179], ["O", 0.5247, 0.0094, 0.6101], ["B", 0.7042, 0.7584, 0.7916], ["O", 0.169, 0.3137, 0.6054], ["O", 0.1771, 0.4331, 0.6725], ["B", 0.1745, 0.3303, 0.6563], ["O", 0.5222, 0.5336, 0.967], ["O", 0.112, 0.782, 0.7438], ["O", 0.8399, 0.1199, 0.87], ["B", 0.3221, 0.3283, 0.618], ["O", 0.168, 0.8404, 0.6087], ["O", 0.876, 0.5704, 0.8289], ["Ca", 0.365, 0.9774, 0.9242], ["O", 0.4932, 0.7905, 0.6501], ["O", 0.2331, 0.9214, 0.6556], ["B", 0.9219, 0.8184, 0.8875], ["B", 0.1056, 0.9495, 0.9524], ["O", 0.6075, 0.5104, 0.7528], ["O", 0.3788, 0.0573, 0.878], ["B", 0.7721, 0.6012, 0.8205], ["B", 0.4601, 0.5866, 0.9122], ["O", 0.692, 0.8982, 0.6981], ["Ca", 0.6997, 0.1319, 0.7171], ["O", 0.7829, 0.1346, 0.9664], ["O", 0.9188, 0.9349, 0.8859], ["O", 0.518, 0.0108, 0.9667], ["Ca", 0.0678, 0.0045, 0.6701], ["O", 0.3437, 0.4373, 0.7565], ["O", 0.831, 0.8939, 0.6602], ["O", 0.8484, 0.6707, 0.9661], ["O", 0.6347, 0.8606, 0.8686], ["O", 0.3092, 0.725, 0.7932], ["B", 0.8145, 0.1803, 0.786], ["B", 0.4881, 0.7624, 0.6228], ["Ca", 0.4764, 0.1478, 0.639], ["Ca", 0.5008, 0.6449, 0.8475], ["O", 0.5566, 0.3489, 0.6678], ["O", 0.1598, 0.8717, 0.9672], ["O", 0.8408, 0.6723, 0.6095], ["Ca", 0.0388, 0.1289, 0.9147], ["B", 0.0864, 0.6516, 0.732], ["O", 0.6385, 0.0913, 0.9241], ["Ca", 0.8059, 0.2808, 0.897], ["O", 0.632, 0.5198, 0.8337]]}, "structure_after_r2scan": {"lattice_angstrom": [[9.228, 5.328, 0.0], [-9.228, 5.328, 0.0], [0.0, 0.0, 47.737]], "sites_fractional": [["Si", 0.9986, 0.4996, 0.5742], ["Si", 0.1671, 0.8333, 0.5745], ["Si", 0.0019, 0.0022, 0.5743], ["Si", 0.1675, 0.3322, 0.5707], ["Si", 0.336, 0.6688, 0.5734], ["Si", 0.3327, 0.1695, 0.5731], ["Si", 0.4925, 0.4916, 0.5735], ["Si", 0.6582, 0.8262, 0.5738], ["Si", 0.5072, 0.0023, 0.5759], ["Si", 0.6648, 0.3328, 0.5758], ["Si", 0.8352, 0.6662, 0.576], ["Si", 0.8425, 0.1682, 0.5744], ["C", 0.1671, 0.6663, 0.5617], ["C", 0.3363, 0.0015, 0.5626], ["C", 0.166, 0.165, 0.5591], ["C", 0.3325, 0.5009, 0.5601], ["C", 0.4992, 0.8345, 0.5601], ["C", 0.4998, 0.3317, 0.56], ["C", 0.6636, 0.6618, 0.5623], ["C", 0.8303, 0.995, 0.5618], ["C", 0.6731, 0.1689, 0.5624], ["C", 0.833, 0.4993, 0.5615], ["C", 0.0012, 0.8349, 0.5619], ["C", 0.0022, 0.3355, 0.5604], ["Si", 0.1666, 0.6666, 0.5217], ["Si", 0.3342, 0.0005, 0.5221], ["Si", 0.1665, 0.1657, 0.5205], ["Si", 0.3334, 0.5004, 0.5208], ["Si", 0.4999, 0.834, 0.5212], ["Si", 0.5004, 0.3332, 0.5211], ["Si", 0.666, 0.6652, 0.522], ["Si", 0.8321, 0.9985, 0.5218], ["Si", 0.6682, 0.1672, 0.5222], ["Si", 0.8329, 0.4996, 0.522], ["Si", 0.0001, 0.8338, 0.522], ["Si", 0.9997, 0.3338, 0.521], ["C", 0.1667, 0.5, 0.5083], ["C", 0.3333, 0.8333, 0.5083], ["C", 0.1667, 1.0, 0.5083], ["C", 0.3333, 0.3333, 0.5083], ["C", 0.5, 0.6667, 0.5083], ["C", 0.5, 0.1667, 0.5083], ["C", 0.6667, 0.5, 0.5083], ["C", 0.8333, 0.8333, 0.5083], ["C", 0.6667, 1.0, 0.5083], ["C", 0.8333, 0.3333, 0.5083], ["C", 0.0, 0.6667, 0.5083], ["C", 0.0, 0.1667, 0.5083], ["Si", 0.1667, 0.5, 0.4686], ["Si", 0.3333, 0.8333, 0.4686], ["Si", 0.1667, 1.0, 0.4686], ["Si", 0.3333, 0.3333, 0.4686], ["Si", 0.5, 0.6667, 0.4686], ["Si", 0.5, 0.1667, 0.4686], ["Si", 0.6667, 0.5, 0.4686], ["Si", 0.8333, 0.8333, 0.4686], ["Si", 0.6667, 1.0, 0.4686], ["Si", 0.8333, 0.3333, 0.4686], ["Si", 0.0, 0.6667, 0.4686], ["Si", 0.0, 0.1667, 0.4686], ["C", 0.1667, 0.6667, 0.4554], ["C", 0.3333, 0.0, 0.4554], ["C", 0.1667, 0.1667, 0.4554], ["C", 0.3333, 0.5, 0.4554], ["C", 0.5, 0.8333, 0.4554], ["C", 0.5, 0.3333, 0.4554], ["C", 0.6667, 0.6667, 0.4554], ["C", 0.8333, 0.0, 0.4554], ["C", 0.6667, 0.1667, 0.4554], ["C", 0.8333, 0.5, 0.4554], ["C", 0.0, 0.8333, 0.4554], ["C", 0.0, 0.3333, 0.4554], ["Si", 0.1667, 0.6667, 0.4158], ["Si", 0.3333, 0.0, 0.4158], ["Si", 0.1667, 0.1667, 0.4158], ["Si", 0.3333, 0.5, 0.4158], ["Si", 0.5, 0.8333, 0.4158], ["Si", 0.5, 0.3333, 0.4158], ["Si", 0.6667, 0.6667, 0.4158], ["Si", 0.8333, 0.0, 0.4158], ["Si", 0.6667, 0.1667, 0.4158], ["Si", 0.8333, 0.5, 0.4158], ["Si", 0.0, 0.8333, 0.4158], ["Si", 0.0, 0.3333, 0.4158], ["C", 1.0, 0.5, 0.4028], ["C", 0.1667, 0.8333, 0.4028], ["C", 0.0, 0.0, 0.4028], ["C", 0.1667, 0.3333, 0.4028], ["C", 0.3333, 0.6667, 0.4028], ["C", 0.3333, 0.1667, 0.4028], ["C", 0.5, 0.5, 0.4028], ["C", 0.6667, 0.8333, 0.4028], ["C", 0.5, 1.0, 0.4028], ["C", 0.6667, 0.3333, 0.4028], ["C", 0.8333, 0.6667, 0.4028], ["C", 0.8333, 0.1667, 0.4028], ["Si", 1.0, 0.5, 0.3631], ["Si", 0.1667, 0.8333, 0.3631], ["Si", 0.0, 0.0, 0.3631], ["Si", 0.1667, 0.3333, 0.3631], ["Si", 0.3333, 0.6667, 0.3631], ["Si", 0.3333, 0.1667, 0.3631], ["Si", 0.5, 0.5, 0.3631], ["Si", 0.6667, 0.8333, 0.3631], ["Si", 0.5, 1.0, 0.3631], ["Si", 0.6667, 0.3333, 0.3631], ["Si", 0.8333, 0.6667, 0.3631], ["Si", 0.8333, 0.1667, 0.3631], ["C", 0.1667, 0.6667, 0.3499], ["C", 0.3333, 0.0, 0.3499], ["C", 0.1667, 0.1667, 0.3499], ["C", 0.3333, 0.5, 0.3499], ["C", 0.5, 0.8333, 0.3499], ["C", 0.5, 0.3333, 0.3499], ["C", 0.6667, 0.6667, 0.3499], ["C", 0.8333, 0.0, 0.3499], ["C", 0.6667, 0.1667, 0.3499], ["C", 0.8333, 0.5, 0.3499], ["C", 0.0, 0.8333, 0.3499], ["C", 0.0, 0.3333, 0.3499], ["H", 0.1667, 0.6667, 0.3275], ["H", 0.3333, 0.0, 0.3275], ["H", 0.1667, 0.1667, 0.3275], ["H", 0.3333, 0.5, 0.3275], ["H", 0.5, 0.8333, 0.3275], ["H", 0.5, 0.3333, 0.3275], ["H", 0.6667, 0.6667, 0.3275], ["H", 0.8333, 0.0, 0.3275], ["H", 0.6667, 0.1667, 0.3275], ["H", 0.8333, 0.5, 0.3275], ["H", 0.0, 0.8333, 0.3275], ["H", 0.0, 0.3333, 0.3275], ["Si", 0.9989, 0.4945, 1.0], ["Si", 0.1635, 0.8389, 0.0006], ["Si", 0.001, 0.9982, 0.0002], ["Si", 0.1591, 0.3318, 0.0], ["Si", 0.3326, 0.6679, 0.999], ["Si", 0.3363, 0.1746, 0.9996], ["Si", 0.5036, 0.506, 0.0011], ["Si", 0.6657, 0.8263, 0.0004], ["Si", 0.5018, 0.0012, 0.001], ["Si", 0.6669, 0.3347, 0.0005], ["Si", 0.8365, 0.6663, 0.9987], ["Si", 0.822, 0.1593, 0.0], ["C", 0.1653, 0.6685, 0.0115], ["C", 0.3347, 0.0041, 0.0122], ["C", 0.1667, 0.1684, 0.0124], ["C", 0.3304, 0.4995, 0.0122], ["C", 0.5, 0.8325, 0.0127], ["C", 0.501, 0.3373, 0.013], ["C", 0.67, 0.6662, 0.0143], ["C", 0.8323, 0.9974, 0.0119], ["C", 0.6639, 0.1674, 0.0142], ["C", 0.8351, 0.4991, 0.0127], ["C", 0.9985, 0.8337, 0.0142], ["C", 0.9927, 0.3272, 0.0135], ["Si", 0.1661, 0.667, 0.0522], ["Si", 0.3337, 0.0011, 0.0525], ["Si", 0.1668, 0.1671, 0.0525], ["Si", 0.3327, 0.4998, 0.0524], ["Si", 0.4999, 0.8327, 0.0526], ["Si", 0.5002, 0.3341, 0.0528], ["Si", 0.6678, 0.6666, 0.0531], ["Si", 0.8333, 0.9992, 0.0524], ["Si", 0.6666, 0.1672, 0.0532], ["Si", 0.8338, 0.4999, 0.0524], ["Si", 0.9991, 0.8329, 0.053], ["Si", 0.9978, 0.3317, 0.0529], ["C", 0.1667, 0.5, 0.0658], ["C", 0.3333, 0.8333, 0.0658], ["C", 0.1667, 1.0, 0.0658], ["C", 0.3333, 0.3333, 0.0658], ["C", 0.5, 0.6667, 0.0658], ["C", 0.5, 0.1667, 0.0658], ["C", 0.6667, 0.5, 0.0658], ["C", 0.8333, 0.8333, 0.0658], ["C", 0.6667, 1.0, 0.0658], ["C", 0.8333, 0.3333, 0.0658], ["C", 0.0, 0.6667, 0.0658], ["C", 0.0, 0.1667, 0.0658], ["Si", 0.1667, 0.5, 0.1055], ["Si", 0.3333, 0.8333, 0.1055], ["Si", 0.1667, 1.0, 0.1055], ["Si", 0.3333, 0.3333, 0.1055], ["Si", 0.5, 0.6667, 0.1055], ["Si", 0.5, 0.1667, 0.1055], ["Si", 0.6667, 0.5, 0.1055], ["Si", 0.8333, 0.8333, 0.1055], ["Si", 0.6667, 1.0, 0.1055], ["Si", 0.8333, 0.3333, 0.1055], ["Si", 0.0, 0.6667, 0.1055], ["Si", 0.0, 0.1667, 0.1055], ["C", 0.1667, 0.6667, 0.1187], ["C", 0.3333, 0.0, 0.1187], ["C", 0.1667, 0.1667, 0.1187], ["C", 0.3333, 0.5, 0.1187], ["C", 0.5, 0.8333, 0.1187], ["C", 0.5, 0.3333, 0.1187], ["C", 0.6667, 0.6667, 0.1187], ["C", 0.8333, 0.0, 0.1187], ["C", 0.6667, 0.1667, 0.1187], ["C", 0.8333, 0.5, 0.1187], ["C", 0.0, 0.8333, 0.1187], ["C", 0.0, 0.3333, 0.1187], ["Si", 0.1667, 0.6667, 0.1582], ["Si", 0.3333, 0.0, 0.1582], ["Si", 0.1667, 0.1667, 0.1582], ["Si", 0.3333, 0.5, 0.1582], ["Si", 0.5, 0.8333, 0.1582], ["Si", 0.5, 0.3333, 0.1582], ["Si", 0.6667, 0.6667, 0.1582], ["Si", 0.8333, 0.0, 0.1582], ["Si", 0.6667, 0.1667, 0.1582], ["Si", 0.8333, 0.5, 0.1582], ["Si", 0.0, 0.8333, 0.1582], ["Si", 0.0, 0.3333, 0.1582], ["C", 1.0, 0.5, 0.1713], ["C", 0.1667, 0.8333, 0.1713], ["C", 0.0, 0.0, 0.1713], ["C", 0.1667, 0.3333, 0.1713], ["C", 0.3333, 0.6667, 0.1713], ["C", 0.3333, 0.1667, 0.1713], ["C", 0.5, 0.5, 0.1713], ["C", 0.6667, 0.8333, 0.1713], ["C", 0.5, 1.0, 0.1713], ["C", 0.6667, 0.3333, 0.1713], ["C", 0.8333, 0.6667, 0.1713], ["C", 0.8333, 0.1667, 0.1713], ["Si", 1.0, 0.5, 0.211], ["Si", 0.1667, 0.8333, 0.211], ["Si", 0.0, 0.0, 0.211], ["Si", 0.1667, 0.3333, 0.211], ["Si", 0.3333, 0.6667, 0.211], ["Si", 0.3333, 0.1667, 0.211], ["Si", 0.5, 0.5, 0.211], ["Si", 0.6667, 0.8333, 0.211], ["Si", 0.5, 1.0, 0.211], ["Si", 0.6667, 0.3333, 0.211], ["Si", 0.8333, 0.6667, 0.211], ["Si", 0.8333, 0.1667, 0.211], ["C", 0.1667, 0.6667, 0.2242], ["C", 0.3333, 0.0, 0.2242], ["C", 0.1667, 0.1667, 0.2242], ["C", 0.3333, 0.5, 0.2242], ["C", 0.5, 0.8333, 0.2242], ["C", 0.5, 0.3333, 0.2242], ["C", 0.6667, 0.6667, 0.2242], ["C", 0.8333, 0.0, 0.2242], ["C", 0.6667, 0.1667, 0.2242], ["C", 0.8333, 0.5, 0.2242], ["C", 0.0, 0.8333, 0.2242], ["C", 0.0, 0.3333, 0.2242], ["H", 0.1667, 0.6667, 0.2466], ["H", 0.3333, 0.0, 0.2466], ["H", 0.1667, 0.1667, 0.2466], ["H", 0.3333, 0.5, 0.2466], ["H", 0.5, 0.8333, 0.2466], ["H", 0.5, 0.3333, 0.2466], ["H", 0.6667, 0.6667, 0.2466], ["H", 0.8333, 0.0, 0.2466], ["H", 0.6667, 0.1667, 0.2466], ["H", 0.8333, 0.5, 0.2466], ["H", 0.0, 0.8333, 0.2466], ["H", 0.0, 0.3333, 0.2466], ["B", 0.9116, 0.392, 0.7222], ["O", 0.9476, 0.5109, 0.7399], ["Ca", 0.9759, 0.6268, 0.9323], ["O", 0.6629, 0.6522, 0.6817], ["Ca", 0.2724, 0.6654, 0.6749], ["O", 0.7256, 0.1834, 0.6685], ["O", 0.9515, 0.4158, 0.8569], ["O", 0.0189, 0.9952, 0.9656], ["O", 0.601, 0.6569, 0.9245], ["O", 0.5131, 0.2894, 0.9273], ["O", 0.0076, 0.3359, 0.925], ["O", 0.0155, 0.0387, 0.6085], ["B", 0.6553, 0.3503, 0.9385], ["O", 0.2341, 0.7319, 0.9269], ["O", 0.303, 0.3249, 0.6467], ["B", 0.0453, 0.3766, 0.9512], ["B", 0.4862, 0.3261, 0.69], ["B", 0.5569, 0.8079, 0.7105], ["O", 0.8705, 0.4349, 0.6521], ["B", 0.6015, 0.6647, 0.9534], ["O", 0.3569, 0.6788, 0.608], ["O", 0.4241, 0.202, 0.7062], ["O", 0.7913, 0.6687, 0.7966], ["O", 0.7085, 0.7647, 0.7607], ["O", 0.7176, 0.0754, 0.7699], ["B", 0.6526, 0.0795, 0.9512], ["O", 0.8924, 0.1757, 0.6082], ["B", 0.3071, 0.6713, 0.937], ["O", 0.1801, 0.6065, 0.719], ["O", 0.6621, 0.3263, 0.9667], ["O", 0.6018, 0.7272, 0.8057], ["O", 0.5155, 0.8848, 0.7254], ["B", 0.2832, 0.588, 0.8077], ["B", 0.8027, 0.3282, 0.6724], ["O", 0.3563, 0.6051, 0.9182], ["O", 0.768, 0.417, 0.9219], ["B", 0.4803, 0.426, 0.7544], ["O", 0.9447, 0.2889, 0.7272], ["O", 0.01, 0.4737, 0.9653], ["O", 0.4715, 0.6577, 0.7067], ["B", 0.2764, 0.1223, 0.7122], ["O", 0.6227, 0.8076, 0.6084], ["O", 0.9256, 0.2004, 0.8039], ["O", 0.3278, 0.1949, 0.6077], ["B", 0.7943, 0.963, 0.8758], ["O", 0.2044, 0.2754, 0.8791], ["O", 0.0451, 0.1951, 0.6476], ["B", 0.1111, 0.8671, 0.7251], ["O", 0.1815, 0.1603, 0.7027], ["O", 0.3389, 0.6678, 0.965], ["O", 0.0867, 0.6604, 0.6466], ["B", 0.313, 0.3521, 0.8961], ["O", 0.1278, 0.3279, 0.9659], ["B", 0.4118, 0.1601, 0.8657], ["O", 0.2999, 0.2981, 0.9241], ["O", 0.1328, 0.9699, 0.9251], ["B", 0.9821, 0.528, 0.6348], ["O", 0.9974, 0.4915, 0.6085], ["B", 0.1655, 0.8062, 0.6361], ["Ca", 0.5292, 0.8286, 0.7705], ["B", 0.6042, 0.378, 0.8458], ["O", 0.9074, 0.6935, 0.8907], ["O", 0.4587, 0.2772, 0.8507], ["O", 0.2395, 0.9955, 0.7265], ["O", 0.2748, 0.5087, 0.8284], ["B", 0.8549, 0.4396, 0.8452], ["Ca", 0.8318, 0.657, 0.7416], ["B", 0.5311, 0.58, 0.6952], ["O", 0.657, 0.7971, 0.9661], ["O", 0.7061, 0.3473, 0.8543], ["O", 0.4509, 0.458, 0.6077], ["O", 0.644, 0.3287, 0.6091], ["B", 0.7327, 0.8055, 0.6783], ["O", 0.8195, 0.3801, 0.7004], ["B", 0.3895, 0.2683, 0.94], ["Ca", 0.1927, 0.3737, 0.7198], ["Ca", 0.0585, 0.2911, 0.8442], ["O", 0.3404, 0.1931, 0.9648], ["O", 0.4569, 0.436, 0.6991], ["O", 0.4399, 0.4858, 0.8903], ["Ca", 0.6686, 0.5185, 0.6362], ["O", 0.9945, 0.8351, 0.7094], ["Ca", 0.7222, 0.0096, 0.6395], ["B", 0.0256, 0.1731, 0.6177], ["O", 0.5251, 0.0047, 0.6096], ["B", 0.6954, 0.7216, 0.7874], ["O", 0.1701, 0.3093, 0.6055], ["O", 0.1802, 0.4208, 0.6734], ["B", 0.1767, 0.3192, 0.6566], ["O", 0.5236, 0.5313, 0.9667], ["O", 0.1022, 0.7582, 0.7435], ["O", 0.8721, 0.1092, 0.875], ["B", 0.3227, 0.3228, 0.6176], ["O", 0.166, 0.8315, 0.6084], ["O", 0.8725, 0.539, 0.8246], ["Ca", 0.3628, 0.9739, 0.9257], ["O", 0.4915, 0.7822, 0.65], ["O", 0.2349, 0.9123, 0.655], ["B", 0.8934, 0.8012, 0.8929], ["B", 0.1006, 0.9434, 0.9521], ["O", 0.6102, 0.455, 0.7525], ["O", 0.3697, 0.0492, 0.8794], ["B", 0.7701, 0.5735, 0.817], ["B", 0.4684, 0.5854, 0.9122], ["O", 0.6921, 0.8795, 0.6975], ["Ca", 0.7133, 0.1107, 0.7161], ["O", 0.7845, 0.1337, 0.9659], ["O", 0.8808, 0.9146, 0.8946], ["O", 0.5189, 0.0097, 0.9664], ["Ca", 0.0634, 0.9856, 0.668], ["O", 0.352, 0.4012, 0.7568], ["O", 0.827, 0.8764, 0.6588], ["O", 0.8476, 0.6678, 0.9654], ["O", 0.6733, 0.8575, 0.8658], ["O", 0.3024, 0.6769, 0.7889], ["B", 0.8247, 0.1402, 0.7864], ["B", 0.4864, 0.7567, 0.6225], ["Ca", 0.4744, 0.1404, 0.638], ["Ca", 0.5204, 0.6468, 0.8471], ["O", 0.5662, 0.3393, 0.668], ["O", 0.1588, 0.8682, 0.9665], ["O", 0.8399, 0.6665, 0.6093], ["Ca", 0.0452, 0.1382, 0.9174], ["B", 0.088, 0.628, 0.734], ["O", 0.6381, 0.087, 0.9238], ["Ca", 0.8098, 0.2661, 0.8958], ["O", 0.6341, 0.5008, 0.8315]]}, "definitions": "The barrier for holes is the channel's valence edge less the insulator's, and that for electrons is the insulator's conduction edge less the channel's. By our own rule, the glass's valence edge passes over one filled level for every 20 anions, which in oxides usually puts it 0.2 to 0.7 eV under the highest, and with nitrogen can put it further. Its conduction edge passes over up to as many empty levels that are spread over fewer than ten atoms.", "run_times": ["r²SCAN and HSE06 on the channel's crystal (8 atoms): 8 s on 16 vCPUs (Intel Xeon).", "melt, quench and vibrations of the glass with PET-MAD, 6 runs (127 atoms): 3,410 to 4,682 s each on 4 vCPUs (AMD EPYC).", "r²SCAN relaxation of the glass in the DFT code, 6 runs (127 atoms): 253 to 1,077 s each on 16 vCPUs (AMD EPYC, Intel Xeon).", "levels of the glass in the DFT code, once with HSE06 and twice with dielectric-dependent PBE0, 6 runs (127 atoms): 277 to 637 s each on 16 vCPUs (AMD EPYC, Intel Xeon).", "melt and quench of the insulator on the channel with PET-MAD, 10 runs (295 atoms): 788 to 1,996 s each on 16 vCPUs (AMD EPYC, Intel Xeon).", "r²SCAN relaxation of the stack in the DFT code, 10 runs (391 atoms): 202 to 588 s each on 16 vCPUs (AMD EPYC, Intel Xeon)."]}